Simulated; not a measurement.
{"formula": "In2VCl5", "space_group": "Imm2", "property": "effective masses", "method": {"name": "r²SCAN+U+rVV10 without spin–orbit coupling or phonons, as the bare bands' conductivity masses, averaged over each edge's carriers at 300 K", "program": "The DFT code and BoltzTraP2 26.3.1"}, "notes": ["The layers lie in the ab plane.", "A carrier's mass is the harmonic mean over directions.", "The distance to the next band is the least at one k-point, among the states within 0.1 eV of the edge.", "A density-of-states mass is that of one band with both spins which would hold as many carriers.", "Spin–orbit coupling on its heavy atoms can change the masses markedly.", "The moments are held in their order, which a real crystal may have lost at 300 K. Another order, even of nearly the same energy, can halve or double a heavy mass.", "These masses can depend strongly on the U, and with the same U two codes differed by a quarter in one of our tests. Real carriers in such a crystal may hop as small polarons, which are left out.", "Coordinates of k are in the reciprocal axes of the conventional cell.", "The remaining notes are on the crystal's structure and ground state.", "In our tests on five chlorides and bromides, the gap in r²SCAN with a U was up to 1.5 eV too narrow.", "r²SCAN+U+rVV10 can choose the wrong magnetic order, or give one to a crystal that really has none.", "With a U, an order of the d orbitals can distort a crystal far more than it really does."], "caution": "Some of these results are doubtful; see the notes after them.", "structure": {"cell": {"a": 7.103, "b": 7.137, "c": 9.336}, "sites": [["In", "2a", 0, 0, 0], ["In", "2a", 0, 0, 0.4976], ["V", "2b", 0, 0.5, 0.2346], ["Cl", "2b", 0, 0.5, 0.4718], ["Cl", "8e", 0.2306, 0.2714, 0.1883]], "relaxed_in": "r²SCAN+U+rVV10 (U = 1 eV on V)", "starting_structure": "a calculated one from the Alexandria database"}, "values": {"electron_mass_mₑ": 15, "electron_masses_by_direction_mₑ": {"along a": 8.2, "along c": 22, "along b": 26}, "electron_mass_within_layers_mₑ": 12, "electron_density_of_states_mass_mₑ": 8.3, "effective_density_of_conduction_states_at_300_K_per_cm3": 6e+20, "conduction_bottom_at": "Γ", "distance_to_the_next_conduction_band_of_its_spin_eV": 0.58, "distance_to_the_conduction_bottom_of_the_other_spin_eV": 1.18, "hole_mass_mₑ": 1.1, "hole_masses_by_direction_mₑ": {"along c": 0.73, "along a": 1.3, "along b": 1.9}, "hole_mass_within_layers_mₑ": 1.6, "hole_density_of_states_mass_mₑ": 0.72, "effective_density_of_valence_states_at_300_K_per_cm3": 1.5e+19, "valence_top_at": "zone-boundary point k = (0, 0, 1)", "distance_to_the_next_valence_band_of_its_spin_eV": 0.33, "distance_to_the_valence_top_of_the_other_spin_eV": 0.59}, "ground_state": {"method": "r²SCAN+U+rVV10", "program": "dft", "energy_above_hull_meV_per_atom": 168, "magnetic_order": "ferromagnetic", "kind_of_order_is_decided_in_this_method": false}, "notes_on_the_results": {"notes": ["The gap of these bands, 1.01 eV, is well under HSE06's, 2.04, but HSE06 can overstate the gaps of such compounds, so either may be the nearer.", "The remaining notes are on the crystal's structure and ground state.", "The crystal's structure is within 0.1 Å of space group I4mm.", "The crystal's relaxation began in space group I4mm with 8 atoms in the primitive cell, and didn't keep that symmetry.", "The magnetic order is undecided, since the lowest states are too close to rank with confidence.", "The gap depends on the order: in r²SCAN+U+rVV10 and on the same k-points, another state, with opposed spins and no net moment, has a gap that is 0.17 eV wider."], "on_the_method": {"known_error": "We have no test on magnets or on bands as narrow as its electrons', whose masses depend strongly on the functional and the U, and whose real carriers often hop as small polarons."}}, "run_times": {"this_property": ["r²SCAN+U+rVV10 single point with band energies, 6 runs (8 atoms, 192 k-points, spin-polarised): from 6 s (bands at 1 k-point) to 76 s (bands at 320 k-points) on 16 vCPUs, summing to 3.2 min.", "BoltzTraP2, band interpolation and Boltzmann transport (8 atoms, 3 bands, 293 irreducible k-points): 4 s on 4 vCPUs (AMD EPYC).", "Together these used 51 vCPU-minutes."]}}